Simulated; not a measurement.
{"formula": "Ni12InSn3", "space_group": "P4/mmm", "property": "magnetic ground state among collinear orders", "method": {"name": "r²SCAN", "program": "dft", "known_error": "On metals of V to Ni other than oxides and halides in our tests, it told rightly whether a magnet has a net moment or is an antiferromagnet in 82 of 96, made strong magnets' net moments 14% too large on average, and gave moments to 13 of 22 that have no magnetic order. Its competing phases and elements may have used any of our builds. Put on one zero, their energies agreed within 0.13 meV per atom in nine of ten, but about one magnetic run in fifty ended in another state."}, "notes": ["The moments are spins alone, and a site's is that within a sphere whose radius is about 0.4 of its atom's shortest bond.", "A label such as Ni1 counts that element's sites, in the structure's order.", "The values with spin–orbit coupling rest on a further run, with no atom moved and the spins started along c. All the others leave it out.", "Moments that are too large can reverse the polarisation's sign, as they do in iron.", "In our tests r²SCAN made most magnetic metals' net moments too large, a few by over half. A weak moment can be several times too large, and even a large one may not be real."], "caution": "Some of these results are doubtful; see the notes after them.", "structure": {"cell": {"a": 3.691, "c": 14.758}, "sites": [["Ni", "1a", 0, 0, 0], ["Ni", "1b", 0, 0, 0.5], ["Ni", "2g", 0, 0, 0.251], ["Ni", "4i", 0, 0.5, 0.1258], ["Ni", "4i", 0, 0.5, 0.3751], ["In", "1c", 0.5, 0.5, 0], ["Sn", "1d", 0.5, 0.5, 0.5], ["Sn", "2h", 0.5, 0.5, 0.2499]], "relaxed_in": "r²SCAN", "starting_structure": "a calculated one from the Alexandria database"}, "values": {"magnetic_order": "ferromagnetic", "kind_of_order_is_decided_in_this_method": false, "net_moment_μB_per_formula_unit": 1.47, "magnetisation_T": 0.085, "site_moments_μB": {"Ni1": 0.37, "Ni2": 0.04, "Ni3": 0.11, "Ni4": 0.25, "Ni5": 0.05}, "spin_polarisation_at_fermi_level_percent": -67, "with_spin_orbit": {"sizes_of_spin_moments_μB": {"Ni": {"from": 0.02, "to": 0.36}}, "net_spin_moment_μB_per_formula_unit": 1.33}, "without_it_on_the_same_k_points": {"sizes_of_spin_moments_μB": {"Ni": {"from": 0.02, "to": 0.37}}, "net_spin_moment_μB_per_formula_unit": 1.35}, "list_of_orders": [{"order": "parallel spins", "energy_meV_per_magnetic_atom": 0}, {"order": "spins opposed in all of the Ni4–Ni4 pairs at 11.05 Å", "energy_meV_per_magnetic_atom": 0.7}, {"order": "no moments", "energy_meV_per_magnetic_atom": 11.9}]}, "ground_state": {"method": "r²SCAN", "program": "dft", "energy_above_hull_meV_per_atom": 23}, "notes_on_the_results": {"notes": ["By their coarse meshes of k-points, the list's energies can be several meV off.", "The polarisation is averaged over about 0.1 eV, and is negative since it favours the minority spin.", "The magnetic order is undecided, since the lowest states are too close to rank with confidence. One of them has opposed spins and no net moment, and the values are for another. DFT often gives a metal weak moments that the real one lacks, so this one's may not be real.", "This is the lowest state found from 14 collinear starts. The list's distances and energies, per magnetic atom, are from rougher runs with fewer k-points, on the structure relaxed from parallel spins. With the full k-points, and relaxed only where that promised a gain, the best other state lies 0.7 meV per magnetic atom higher. The atoms that count as magnetic here are 5/12 of the Ni."]}}